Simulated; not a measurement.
{"formula": "EuAuAs", "space_group": "P6_3/mmc", "property": "magnetic moments under pressure", "method": {"name": "r²SCAN, from cells of slightly less and more volume with the shape and atoms relaxed, at 0 K", "program": "dft", "known_error": "In our tests of r²SCAN on three strongly magnetic metals, the net moment's fall with pressure was within 12% of the measured one in two of them, but three times too small in YFe₂, and in 29 crystals whose d ln m/d ln V was 1 or more, another meta-GGA found no magnetic order in half, and typically differed by a factor of two in the rest."}, "notes": ["The values leave out spin–orbit coupling.", "The remaining notes are on the crystal's structure and ground state.", "r²SCAN puts Eu's filled 4f levels too high, which narrows the gap of a compound of divalent Eu or closes it, and its volume can be 5% too small.", "r²SCAN can choose the wrong magnetic order in a metal."], "structure": {"cell": {"a": 4.46, "c": 8.241}, "sites": [["Eu", "2a", 0, 0, 0], ["Au", "2c", "1/3", "2/3", 0.25], ["As", "2d", "1/3", "2/3", 0.75]], "relaxed_in": "r²SCAN", "starting_structure": "a calculated one from the Materials Project"}, "values": {"log_moment_slope_with_log_volume": 0.03, "hydrostatic_bulk_modulus_GPa": 62.4}, "ground_state": {"method": "r²SCAN", "program": "dft", "energy_above_hull_meV_per_atom": 0, "magnetic_order": "ferromagnetic"}, "notes_on_the_results": {"notes": ["With 2% less and more volume (steps of 0.02 in ln V), and the shape and atoms relaxed, in the same magnetic order, the pressure changes by +1.30 and −1.20 GPa, which is a bulk modulus of 62.4 GPa. Each 1% of volume changes a by 0.19% and c by 0.63%.", "The integral of the spin density's size, which is 2.38 μB per atom, changes by −0.07% when squeezed and by +0.07% when stretched, so d ln m/d ln V is 0.03. The net moment changes by −0.001 and +0.001 μB per formula unit.", "The remaining notes are on the crystal's structure and ground state.", "Spin–orbit coupling takes the ground state's density of states at the Fermi level from 0.14 to 0.26 per eV per atom."]}, "run_times": {"this_property": ["r²SCAN relaxation in a fixed cell, 7 runs (6 atoms, 726 k-points, spin-polarised, 1 step): 11 to 16 s each on 16 vCPUs (AMD EPYC), summing to 91 s."]}}